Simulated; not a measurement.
{"formula": "ZnGa2S4", "space_group": "P-42m", "property": "point defect", "of": {"defect": "N on S's site"}, "method": {"name": "HSE06 supercell at one k-point, with the atoms held where r²SCAN left them after a search in PBEsol, and corrected for its size", "program": "VASP 6.6.1, with our DFT code for the band gap and the permittivities, and pydefect 0.10.1 for the correction"}, "notes": ["Charges from +3 to −1 were calculated, in a supercell of 56 atoms whose images lie 10.8 Å apart. There, at one mean-value k-point, away from Γ, VASP relaxed 17 defect structures with PBEsol, and then, with r²SCAN, the best at each charge that the defect held. A relaxation stops, often at its first step in the second functional, once it is predicted to gain under 4 meV more in the first or 8 meV in the second, and that gain is counted. One that runs out of steps may have up to 50 meV left. The size correction (after Kumagai and Oba) uses a static permittivity of 8.5 to 9.1 by axis.", "Only the nearest neighbours are listed, so longer bonds may be left out.", "The remaining notes are on the crystal's structure and ground state.", "A real form can lie above another if it is made at high pressure or temperature. DFT can also misrank two forms, as r²SCAN puts rutile above anatase, and hcp Co above bcc.", "The gap in r²SCAN is typically 20 to 30% too narrow, by our tests."], "caution": "Some of these results are doubtful; see the notes after them.", "structure": {"cell": {"a": 5.191, "c": 5.387}, "sites": [["Zn", "1a", 0, 0, 0], ["Ga", "2f", 0.5, 0, 0.5], ["S", "4n", 0.2621, 0.2621, 0.2453]], "relaxed_in": "r²SCAN", "starting_structure": "a calculated one from the Materials Project"}, "values": {"host_band_gap_eV": 3.17, "stable_charges": null, "transition_levels": [{"charges": "+2/0", "above_valence_band_eV": null, "below_conduction_band_eV": null}, {"charges": "0/-1", "above_valence_band_eV": 1.34, "below_conduction_band_eV": 1.84}]}, "ground_state": {"method": "r²SCAN", "program": "our DFT code", "energy_above_hull_meV_per_atom": 9, "magnetic_order": "none"}, "notes_on_the_results": {"notes": ["VASP then ran HSE06 on four of the defect's structures and on the perfect cell, with the atoms held. Those are the states that were stable in r²SCAN or might become so, and the hybrid hasn't tested any other charge. The valence-band top is the perfect cell's highest level, moved by r²SCAN's step from its k-point to the true top, and the gap of 3.2 eV is HSE06's by our DFT code.", "The study in r²SCAN has these doubts. The closed shell at a charge of +1 came out unstable beside a stable open one, from whose structure it wasn't started. So a lower form or spin of it may have been missed, and its energy and levels aren't settled. The hybrid ran only on its structures, so a level beside a charge of +1 isn't settled here either.", "As the Fermi level rises through the gap, the defect's charge seems to go from +2 to 0, then −1. (+2/0) isn't settled, and came out 0.22 eV above the valence-band top and 2.95 eV below the conduction-band bottom. It takes more than one electron at once (negative U), and there the charge +1 lies 0.12 eV higher. (0/−1) lies 1.34 eV above the valence-band top and 1.84 eV below the conduction-band bottom.", "Counting from the valence-band top, the study from r²SCAN's energies, in the same gap, has (+2/0) at 0.12 eV; (0/−1) at 1.34 eV. Not all of that study's levels are settled.", "At a charge of −1, it has 2 Ga at 1.87 Å and 1 Zn at 1.94 Å, where S had 2 Ga at 2.29 Å and 1 Zn at 2.33 Å, and lies 0.3 Å off the site. At a charge of 0, with one unpaired electron and 84% of the atoms' spin on one N, it has 2 Ga at 1.96 Å and 1 Zn at 2.00 Å, where S had 2 Ga at 2.29 Å and 1 Zn at 2.33 Å, and lies 0.5 Å off the site. At a charge of +2, with one unpaired electron and 59% of the atoms' spin on one N, it has 1 S at 1.66 Å and 2 Ga at 2.03 Å, where S had 2 Ga at 2.29 Å and 1 Zn at 2.33 Å (of which 1 Zn is now 3.95 Å away), and lies 1.1 Å off the site, and one S atom has moved 1.2 Å towards the defect's site.", "At a charge of +2, HSE06 leaves a force of 1.0 eV/Å, net of any in the perfect cell, on an atom, so that state might gain up to some tenths of an eV by relaxing.", "That near the valence-band top, and at so high a charge, (+2/0) may not lie in the gap at all, given the error of the correction for the cell's size.", "HSE06 often makes so wide a gap too narrow, by a few tenths of an eV or, in the widest, by over 2 eV, so levels may lie further from one edge or both than is given, and one just inside the true gap may be missed.", "The remaining notes are on the crystal's structure and ground state.", "The crystal lies 9 meV per atom above another structure of this formula, one from the Materials Project in space group I-4."], "on_the_method": {"known_error": "Only two deep acceptors' levels were checked, which were 0.06 and 0.13 eV deeper than measured."}}, "run_times": {"this_property": ["Our DFT code, r²SCAN single point (7 atoms, 54 k-points): 8 s on 4 vCPUs (Intel Xeon).", "Our DFT code, HSE06 single point with band energies, 2 runs (7 atoms, 54 k-points): 19 s (bands at 1 k-point) and 43 s (bands at 4 k-points) on 16 vCPUs (Intel Xeon).", "Our DFT code, r²SCAN single point with band energies (7 atoms, 128 k-points, bands at 4 k-points): 9 s on 4 vCPUs (Intel Xeon).", "Our DFT code, r²SCAN DFPT Γ-point phonons, permittivity and Born charges with their ground state (7 atoms, 96 k-points, further k-points of its own for the field's response): 44 s on 4 vCPUs (AMD EPYC 9R45).", "pydefect, finite-size charge corrections, 21 runs: 2 to 3 s each on 4 vCPUs, summing to 49 s.", "Its runs, timed or not, include those on the perfect crystal, and the semilocal search for the defect's structures."]}}